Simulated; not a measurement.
{"formula": "Ba2AgZn5", "space_group": "Cmcm", "property": "plasma frequency and Fermi velocity", "method": {"name": "r²SCAN", "program": "The DFT code and BoltzTraP2 26.3.1", "known_error": "In our tests on 28 metals, its plasma frequencies missed the measured ones by 13% in the median and were mostly too high, most of all in the magnets Fe and FeSn, at 1.7 and 2.6 times the measured."}, "notes": ["BoltzTraP2 interpolated the bands from 1777 irreducible k-points. The sums over the Fermi surface are at 300 K, without spin–orbit coupling. The plasma frequency is Drude's, unscreened. All electrons are taken to have one mean free path λ, which isn't calculated. Correlations that make electrons heavier are left out."], "structure": {"cell": {"a": 4.602, "b": 17.392, "c": 9.59}, "sites": [["Ba", "4a", 0, 0, 0], ["Ba", "4c", 0, 0.1968, 0.25], ["Ag", "4c", 0, 0.5546, 0.25], ["Zn", "4c", 0, 0.3967, 0.25], ["Zn", "8f", 0, 0.1823, 0.6172], ["Zn", "8f", 0, 0.3418, 0.5034]], "relaxed_in": "r²SCAN", "starting_structure": "a calculated one from the Alexandria database"}, "values": {"plasma_frequency_eV": 2.9, "rms_fermi_velocity_1e5_m_per_s": 3.79, "resistivity_times_mean_free_path_1e-16_ohm_m2": 24.4, "lowest_plasma_frequency_eV": 2.37, "highest_plasma_frequency_eV": 3.43, "resistivity_times_mean_free_path_along_best_axis_1e-16_ohm_m2": 18.1, "resistivity_times_mean_free_path_along_worst_axis_1e-16_ohm_m2": 33.3}, "ground_state": {"method": "r²SCAN", "program": "dft", "energy_above_hull_meV_per_atom": 73, "magnetic_order": "none"}, "notes_on_the_results": {"notes": ["The plasma frequency is 3.43 eV along a, 2.79 along c and 2.37 along b, with a root mean square of 2.90. On their own k-mesh, these sums have 0.54 states per eV and atom at the Fermi level.", "The resistivity times λ is 18.1 × 10⁻¹⁶ Ω m² along a, 26.5 along c and 33.3 along b, with a harmonic mean of 24.4."]}, "run_times": {"this_property": ["r²SCAN single point with band energies, 10 runs (16 atoms, 108 k-points): from 11 s (bands at 56 k-points) to 2.4 min (bands at 684 k-points) on 16 vCPUs, summing to 8.7 min.", "BoltzTraP2, band interpolation and Boltzmann transport, 5 runs (16 atoms): from 4 s (9 bands, 56 irreducible k-points) to 23 s (10 bands, 1,777 irreducible k-points) on 4 vCPUs (AMD EPYC), summing to 44 s.", "Together these used 2.4 vCPU-hours."]}}